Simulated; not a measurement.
{"series": "Responses to fields and strains: Al0.75Sc0.25N with n B on cation sites, in a cell of 48 formula units, as a film at +2% strain", "what_changes": "the number n", "about": "These values are gathered from the members' own records, and the series may have further members that aren't given here. A pair of members is compared in the methods that have both. The methods disagree on it if two put it in opposite orders, each by more than any stated margin, and it's otherwise too close to tell if one is within that margin. Signs are counted likewise. A percentage is null where the mean size is within the margin. Agreement between methods doesn't show that they're right.", "quantities": [{"quantity": "the wurtzite phase's static permittivity along c", "methods_and_checks": ["DFT, for one domain at 0 K, from structures that the learned potential PET-MAD proposed. Each functional has its own relaxations. Against measurements, the static permittivity of stress-free cells in r²SCAN+rVV10 had errors of −35 to +15% (9 values) in AlN and its alloys."], "members": [{"member": "n = 0 (Al36Sc12N48)", "r²SCAN+rVV10": 13.39, "r²SCAN": 13.36, "PBEsol": 14.54, "LDA": 14.35}, {"member": "n = 4 (Al32Sc12B4N48)", "r²SCAN+rVV10": 13.41, "r²SCAN": 13.39, "PBEsol": 14.57, "LDA": 14.4}], "agreement": {"margin": 0.05, "all methods": {"on_each_member's_sign": {"agree": 2, "disagree": 0}, "on_each_pair's_order": {"agree": 0, "disagree": 0, "too_close_to_tell": 1}}, "r²SCAN against r²SCAN+rVV10": {"on_each_member's_sign": {"agree": 2, "disagree": 0}, "on_each_pair's_order": {"agree": 0, "disagree": 0, "too_close_to_tell": 1}, "mean_difference": -0.025, "mean_absolute_difference_as_percent_of_the_mean_size": 0.2, "mean_absolute_difference_in_changes_between_members_as_percent_of_their_mean_size": null}, "PBEsol against r²SCAN+rVV10": {"on_each_member's_sign": {"agree": 2, "disagree": 0}, "on_each_pair's_order": {"agree": 0, "disagree": 0, "too_close_to_tell": 1}, "mean_difference": 1.15, "mean_absolute_difference_as_percent_of_the_mean_size": 8.6, "mean_absolute_difference_in_changes_between_members_as_percent_of_their_mean_size": null}, "LDA against r²SCAN+rVV10": {"on_each_member's_sign": {"agree": 2, "disagree": 0}, "on_each_pair's_order": {"agree": 0, "disagree": 0, "too_close_to_tell": 1}, "mean_difference": 0.975, "mean_absolute_difference_as_percent_of_the_mean_size": 7.3, "mean_absolute_difference_in_changes_between_members_as_percent_of_their_mean_size": null}}}, {"quantity": "the wurtzite phase's e33, in C/m²", "methods_and_checks": ["DFT, for one domain at 0 K, from structures that the learned potential PET-MAD proposed. Each functional has its own relaxations. Against measurements, the constants e of stress-free cells in r²SCAN+rVV10 had errors of −13 to +24% (14 values) in AlN and its alloys."], "members": [{"member": "n = 0 (Al36Sc12N48)", "r²SCAN+rVV10": 2.88, "r²SCAN": 2.79, "PBEsol": 3.1, "LDA": 3.25}, {"member": "n = 4 (Al32Sc12B4N48)", "r²SCAN+rVV10": 2.86, "r²SCAN": 2.75, "PBEsol": 3.07, "LDA": 3.24}], "agreement": {"margin": 0.015, "all methods": {"on_each_member's_sign": {"agree": 2, "disagree": 0}, "on_each_pair's_order": {"agree": 0, "disagree": 0, "too_close_to_tell": 1}}, "r²SCAN against r²SCAN+rVV10": {"on_each_member's_sign": {"agree": 2, "disagree": 0}, "on_each_pair's_order": {"agree": 1, "disagree": 0}, "mean_difference": -0.1, "mean_absolute_difference_as_percent_of_the_mean_size": 3.5, "mean_absolute_difference_in_changes_between_members_as_percent_of_their_mean_size": 100.0}, "PBEsol against r²SCAN+rVV10": {"on_each_member's_sign": {"agree": 2, "disagree": 0}, "on_each_pair's_order": {"agree": 1, "disagree": 0}, "mean_difference": 0.215, "mean_absolute_difference_as_percent_of_the_mean_size": 7.5, "mean_absolute_difference_in_changes_between_members_as_percent_of_their_mean_size": 50.0}, "LDA against r²SCAN+rVV10": {"on_each_member's_sign": {"agree": 2, "disagree": 0}, "on_each_pair's_order": {"agree": 0, "disagree": 0, "too_close_to_tell": 1}, "mean_difference": 0.375, "mean_absolute_difference_as_percent_of_the_mean_size": 13.1, "mean_absolute_difference_in_changes_between_members_as_percent_of_their_mean_size": 50.0}}}, {"quantity": "the wurtzite phase's d33 with its plane clamped, in pm/V", "methods_and_checks": ["DFT, for one domain at 0 K, from structures that the learned potential PET-MAD proposed. Each functional has its own relaxations. Against measurements, the constants d of stress-free cells in r²SCAN+rVV10 had errors of −22 to +28% (9 values) in AlN and its alloys."], "members": [{"member": "n = 0 (Al36Sc12N48)", "r²SCAN+rVV10": 14.42, "r²SCAN": 13.79, "PBEsol": 17.95, "LDA": 18.39}, {"member": "n = 4 (Al32Sc12B4N48)", "r²SCAN+rVV10": 14.43, "r²SCAN": 13.65, "PBEsol": 17.87, "LDA": 18.63}], "agreement": {"margin": 0.05, "all methods": {"on_each_member's_sign": {"agree": 2, "disagree": 0}, "on_each_pair's_order": {"agree": 0, "disagree": 1}}, "r²SCAN against r²SCAN+rVV10": {"on_each_member's_sign": {"agree": 2, "disagree": 0}, "on_each_pair's_order": {"agree": 0, "disagree": 0, "too_close_to_tell": 1}, "mean_difference": -0.705, "mean_absolute_difference_as_percent_of_the_mean_size": 4.9, "mean_absolute_difference_in_changes_between_members_as_percent_of_their_mean_size": null}, "PBEsol against r²SCAN+rVV10": {"on_each_member's_sign": {"agree": 2, "disagree": 0}, "on_each_pair's_order": {"agree": 0, "disagree": 0, "too_close_to_tell": 1}, "mean_difference": 3.49, "mean_absolute_difference_as_percent_of_the_mean_size": 24.2, "mean_absolute_difference_in_changes_between_members_as_percent_of_their_mean_size": null}, "LDA against r²SCAN+rVV10": {"on_each_member's_sign": {"agree": 2, "disagree": 0}, "on_each_pair's_order": {"agree": 0, "disagree": 0, "too_close_to_tell": 1}, "mean_difference": 4.08, "mean_absolute_difference_as_percent_of_the_mean_size": 28.3, "mean_absolute_difference_in_changes_between_members_as_percent_of_their_mean_size": null}}}, {"quantity": "the wurtzite phase's thickness coupling kt², in %", "methods_and_checks": ["DFT, for one domain at 0 K, from structures that the learned potential PET-MAD proposed. Each functional has its own relaxations. Against measurements, the coupling of stress-free cells in r²SCAN+rVV10 had errors of −4 to +94% (7 values) in AlN and its alloys."], "members": [{"member": "n = 0 (Al36Sc12N48)", "r²SCAN+rVV10": 25.9, "r²SCAN": 24.5, "PBEsol": 30.2, "LDA": 32.0}, {"member": "n = 4 (Al32Sc12B4N48)", "r²SCAN+rVV10": 25.8, "r²SCAN": 24.1, "PBEsol": 29.9, "LDA": 32.1}], "agreement": {"margin": 0.15, "all methods": {"on_each_member's_sign": {"agree": 2, "disagree": 0}, "on_each_pair's_order": {"agree": 0, "disagree": 0, "too_close_to_tell": 1}}, "r²SCAN against r²SCAN+rVV10": {"on_each_member's_sign": {"agree": 2, "disagree": 0}, "on_each_pair's_order": {"agree": 0, "disagree": 0, "too_close_to_tell": 1}, "mean_difference": -1.55, "mean_absolute_difference_as_percent_of_the_mean_size": 6.0, "mean_absolute_difference_in_changes_between_members_as_percent_of_their_mean_size": null}, "PBEsol against r²SCAN+rVV10": {"on_each_member's_sign": {"agree": 2, "disagree": 0}, "on_each_pair's_order": {"agree": 0, "disagree": 0, "too_close_to_tell": 1}, "mean_difference": 4.2, "mean_absolute_difference_as_percent_of_the_mean_size": 16.2, "mean_absolute_difference_in_changes_between_members_as_percent_of_their_mean_size": null}, "LDA against r²SCAN+rVV10": {"on_each_member's_sign": {"agree": 2, "disagree": 0}, "on_each_pair's_order": {"agree": 0, "disagree": 0, "too_close_to_tell": 1}, "mean_difference": 6.2, "mean_absolute_difference_as_percent_of_the_mean_size": 24.0, "mean_absolute_difference_in_changes_between_members_as_percent_of_their_mean_size": null}}}, {"quantity": "the wurtzite phase's C33, in GPa", "methods_and_checks": ["DFT, for one domain at 0 K, from structures that the learned potential PET-MAD proposed. Each functional has its own relaxations. Against measurements, the stiffness of stress-free cells in r²SCAN+rVV10 had errors of −16 to +14% (19 values) in AlN and its alloys."], "members": [{"member": "n = 0 (Al36Sc12N48)", "r²SCAN+rVV10": 200.0, "r²SCAN": 202.0, "PBEsol": 173.0, "LDA": 177.0}, {"member": "n = 4 (Al32Sc12B4N48)", "r²SCAN+rVV10": 198.0, "r²SCAN": 202.0, "PBEsol": 172.0, "LDA": 174.0}], "agreement": {"margin": 1.5, "all methods": {"on_each_member's_sign": {"agree": 2, "disagree": 0}, "on_each_pair's_order": {"agree": 0, "disagree": 0, "too_close_to_tell": 1}}, "r²SCAN against r²SCAN+rVV10": {"on_each_member's_sign": {"agree": 2, "disagree": 0}, "on_each_pair's_order": {"agree": 0, "disagree": 0, "too_close_to_tell": 1}, "mean_difference": 3.0, "mean_absolute_difference_as_percent_of_the_mean_size": 1.5, "mean_absolute_difference_in_changes_between_members_as_percent_of_their_mean_size": 100.0}, "PBEsol against r²SCAN+rVV10": {"on_each_member's_sign": {"agree": 2, "disagree": 0}, "on_each_pair's_order": {"agree": 0, "disagree": 0, "too_close_to_tell": 1}, "mean_difference": -26.5, "mean_absolute_difference_as_percent_of_the_mean_size": 13.3, "mean_absolute_difference_in_changes_between_members_as_percent_of_their_mean_size": 50.0}, "LDA against r²SCAN+rVV10": {"on_each_member's_sign": {"agree": 2, "disagree": 0}, "on_each_pair's_order": {"agree": 1, "disagree": 0}, "mean_difference": -23.5, "mean_absolute_difference_as_percent_of_the_mean_size": 11.8, "mean_absolute_difference_in_changes_between_members_as_percent_of_their_mean_size": 50.0}}}]}